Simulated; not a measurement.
{"formula": "Lu4B3C4", "space_group": "P-1", "property": "Bader charges", "method": {"name": "r²SCAN, with Bader's analysis of the density", "program": "our DFT code", "known_error": "In our tests on over 100 crystals, our DFT code's and VASP's mean charges of an element differed by 0.01 e in the median, and by about 0.3 e at most, in perchlorates, where our DFT code's match a calculation with all the electrons."}, "notes": ["Sites are numbered by element in the order of the structure's list, and are given only where an element's atoms differ by 0.05 e or more.", "A Bader charge is not an oxidation state: in a salt it's usually smaller, and in an alloy it also counts how the atoms share the space.", "Our own script averages the atoms' charges, and gives any maximum of the density on a bond between two like atoms of a non-metal or metalloid to those atoms.", "Electrons between the atoms, as in an electride, count as an atom's unless the density has a maximum there.", "The remaining notes are on the crystal's structure and ground state.", "The crystal's structure is within 0.1 Å of space group C2/m."], "structure": {"cell": {"a": 3.396, "b": 3.483, "c": 11.775, "alpha": 92.38, "beta": 98, "gamma": 90.02}, "sites": [["Lu", "2i", 0.1775, 0.9795, 0.3496], ["Lu", "2i", 0.4231, 0.5469, 0.8578], ["B", "1a", 0, 0, 0], ["B", "2i", 0.269, 0.5055, 0.5405], ["C", "2i", 0.0681, 0.9462, 0.1237], ["C", "2i", 0.3315, 0.5234, 0.6692]], "relaxed_in": "r²SCAN", "starting_structure": "a calculated one from the Materials Project"}, "values": {"mean_charges_e": {"Lu": 1.82, "B": 0.74, "C": -2.38}, "charges_of_unlike_sites_e": {"B1": 1.61, "B2": 0.31, "C1": -2.42, "C2": -2.33}, "mean_basin_volumes_Å3": {"Lu": 12.8, "B": 7.5, "C": 16.0}}, "ground_state": {"method": "r²SCAN", "program": "our DFT code", "energy_above_hull_meV_per_atom": 0, "magnetic_order": "none"}, "run_times": {"this_property": ["Our DFT code, r²SCAN single point with Bader charges (11 atoms, 720 k-points): 34 s on 16 vCPUs (AMD EPYC)."]}}